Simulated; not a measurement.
{"formula": "Rb2RuCl2F4", "space_group": "C2/m", "property": "electric field gradients and quadrupole couplings", "method": {"name": "r²SCAN+rVV10", "program": "dft", "known_error": "In our tests on 74 crystals, none a known magnet or with a U, 83 quadrupole couplings lay typically 10% from the measured ones, but small ones can be far off, and in four salts with nearly degenerate d orbitals Fe's Mössbauer splittings were mostly 1.6 to 3 times too large."}, "notes": ["The gradients are for atoms at rest. Vzz is the tensor's principal value of largest size. A coupling is the size of eQVzz/h, for the isotope's tabulated quadrupole moment Q (Stone, IAEA, INDC(NDS)-0833, 2021). A site's number counts its element's sites in the structure's order.", "The gradients are those of the magnetic state, whose order, uneven filling of the orbitals or slight distortion can give a site a gradient or an asymmetry that the structure's symmetry forbids. Where it makes a site's atoms differ, the largest is given. An NQR line leaves out the hyperfine field of that order, which would split it.", "The remaining notes are on the crystal's structure and ground state.", "Without a U, the gap in r²SCAN+rVV10 of a compound with moments on an open d shell can be several times too narrow.", "r²SCAN+rVV10 can choose the wrong magnetic order, or give one to a crystal that really has none."], "caution": "The crystal's structure or ground state is in some doubt; see the notes after the results.", "values": {"sites": {"Rb": {"Vzz_1e21_V_per_m2": 2.05, "asymmetry": 0.57, "isotope": "87Rb", "quadrupole_coupling_size_MHz": 6.62, "highest_NQR_line_MHz": 3.49}, "Ru": {"Vzz_1e21_V_per_m2": 19.7, "asymmetry": 0.1, "isotope": "101Ru", "quadrupole_coupling_size_MHz": 219, "highest_NQR_line_MHz": 65.5}, "Cl": {"Vzz_1e21_V_per_m2": 16.6, "asymmetry": 0.29, "Vzz_axis": "along b (towards a neighbouring Ru)", "isotope": "35Cl", "quadrupole_coupling_size_MHz": 32.8, "highest_NQR_line_MHz": 16.6}, "F1": {"Vzz_1e21_V_per_m2": 11.6, "asymmetry": 0.1}, "F2": {"Vzz_1e21_V_per_m2": 13.5, "asymmetry": 0.45}}}, "structure": {"cell": {"a": 9.093, "b": 8.286, "c": 6.639, "beta": 133.12}, "sites": [["Rb", "4g", 0, 0.2486, 0], ["Ru", "2c", 0, 0, 0.5], ["Cl", "4h", 0, 0.2818, 0.5], ["F", "4i", 0.1663, 0, 0.4238], ["F", "4i", 0.2339, 0, 0.8974]], "relaxed_in": "r²SCAN+rVV10", "starting_structure": "a calculated one, made by putting other elements into a structure from the Materials Project or the Crystallography Open Database and relaxing it with the learned potential PET-OMat"}, "ground_state": {"method": "r²SCAN+rVV10", "program": "dft", "energy_above_hull_meV_per_atom": 25, "magnetic_order": "antiferromagnetic", "kind_of_order_is_decided_in_this_method": false}, "notes_on_the_results": {"notes": ["By Löwdin's projections, Cl's p orbital along the axis of Vzz holds 1.62 electrons, and the two across it 1.93 each on average. These counts move charge from anions to cations, so they compare only between sites with like neighbours, and to about 0.03 electron. In our tests such counts followed large changes of a gradient, but not always those of about 10%.", "The remaining notes are on the crystal's structure and ground state.", "The crystal's relaxation began in space group I4/m with 9 atoms in the primitive cell, and didn't keep that symmetry.", "The magnetic order is undecided, since the lowest states are too close to rank with confidence.", "The ground state leaves out spin–orbit coupling, which is strong on Ru, and can change or remove the moments, and with them the order and any gap."]}, "run_times": {"this_property": ["r²SCAN+rVV10 single point with electric field gradients (18 atoms, 108 k-points, spin-polarised): 35 s on 16 vCPUs (Intel Xeon).", "r²SCAN+rVV10 single point (18 atoms, 108 k-points, spin-polarised): 43 s on 16 vCPUs (AMD EPYC).", "Together these used 21 vCPU-minutes."]}}